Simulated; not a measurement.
{"formula": "TaRuSi", "space_group": "Ima2", "property": "pair of antisites", "of": {"defect": "Ru and Ta on each other's sites", "charge": 0}, "method": {"name": "r²SCAN supercell, relaxed in a fixed cell", "program": "dft", "known_error": "It wasn't checked against measurement; in our tests larger cells changed it by up to 0.52 eV, and may change it by more where the two atoms aren't neighbours or leave their sites."}, "notes": ["Two nearby atoms of unlike elements, from among Ru, Si and Ta, were exchanged in a supercell of 72 atoms that repeats every 9.7 Å, and all atoms were relaxed in the fixed cell.", "An element's sites are numbered in the order in which the structure lists them.", "The values leave out spin–orbit coupling.", "The remaining notes are on the crystal's structure and ground state.", "A real form can lie above another if it is made at high pressure or temperature. DFT can also misrank two forms, as r²SCAN puts rutile above anatase, and hcp Co above bcc."], "caution": "The crystal's structure or ground state is in some doubt; see the notes after the results.", "structure": {"cell": {"a": 7.257, "b": 11.135, "c": 6.468}, "sites": [["Ta", "4b", 0.25, 0.0009, 0], ["Ta", "4b", 0.25, 0.2192, 0.3613], ["Ta", "4b", 0.25, 0.6963, 0.8755], ["Ru", "4a", 0, 0, 0.3326], ["Ru", "8c", 0.0331, 0.6242, 0.2044], ["Si", "4b", 0.25, 0.0286, 0.5838], ["Si", "8c", 0.0034, 0.6669, 0.5798]], "relaxed_in": "r²SCAN", "starting_structure": "a calculated one from the Materials Project"}, "values": {"energy_to_exchange_two_nearby_atoms_eV": 0.89}, "ground_state": {"method": "r²SCAN", "program": "dft", "energy_above_hull_meV_per_atom": 28, "magnetic_order": "none"}, "notes_on_the_results": {"notes": ["The cheapest pair is Ru1–Ta2 (3.05 Å), whose exchange takes 0.89 eV.", "The mean distance to the atoms that were nearest to each site goes from 2.47 to 2.58 Å with Ta on Ru1's site (4 Si) and from 2.63 to 2.58 Å with Ru on Ta2's site (5 Si, which end at 2.38 to 2.84 Å). The only distance that shortens by 0.4 Å or more, to under 3.6 Å, is Ru–Ru, from 3.63 to 3.03 Å.", "The swap is set against the supercell relaxed without it, which lies 0.11 eV under the undistorted crystal. A learned potential (PET-OMat) gave DFT its first guesses, and found no other low minimum by pushing the atoms around this pair, leaving aside any in which it goes back. Also relaxed: Ru1–Ta1 (2.81 Å), 0.23 eV higher; Ru2–Ta2 (2.88 Å), 0.28 eV higher; Ru2–Ta2 (3.20 Å) from its first guess, 0.41 eV higher; Ru1–Ta3 (2.85 Å), 0.43 eV higher; Ru2–Ta1 (3.12 Å), 0.50 eV higher; Ru2–Ta1 (2.84 Å), 0.52 eV higher; Ru2–Ta2 (3.20 Å) from a pushed guess, 0.55 eV higher; Ru2–Ta3 (2.77 Å), 0.70 eV higher. That comparison is only on the relaxation's coarser k-points. Further pairs were relaxed only with that potential, which puts Ru1–Si2 (2.48 Å), Ru1–Si1 (2.46 Å), Ru2–Si2 (2.48 Å) and 10 more higher, though it can misrank them.", "The remaining notes are on the crystal's structure and ground state.", "The crystal lies 28 meV per atom above another structure of this formula, one built by analogy with a form of TaFeSi, in space group Pnma."]}, "run_times": {"this_property": ["The learned potential PET-OMat, relaxations of a supercell with an antisite pair (72 atoms, 21 defect positions): 72 s on 16 vCPUs (AMD EPYC).", "r²SCAN relaxation in a fixed cell, 10 runs (72 atoms, 16 k-points): from 1.8 min to 4.1 min (both of those: 10 steps) on 16 vCPUs, summing to 28 min.", "r²SCAN single point, 20 runs (72 atoms): from 2.0 min (16 k-points, spin-polarised) to 5.5 min (144 k-points) on 16 vCPUs, summing to 59 min.", "r²SCAN single point, 2 runs (18 atoms): 24 s (64 k-points) and 67 s (576 k-points) on 4 vCPUs (AMD EPYC).", "Together these used 24 vCPU-hours.", "Its runs, timed or not, include those on the perfect crystal."]}}